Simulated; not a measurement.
{"formula": "Ca3Cu3(AsO4)4", "space_group": "C2", "property": "refractive index and optical absorption", "method": {"name": "r²SCAN by independent particles, moved to HSE06's gap, without excitons, local fields, phonons or spin–orbit coupling", "program": "dft", "known_error": "We have no test on magnets, and in our tests on 54 other crystals with direct gaps over 1.2 eV, it missed the refractive index measured below the gap by 3% on average."}, "notes": ["The onsets share the error of HSE06's gap. In our tests on nine magnetic oxides of copper, HSE06's gap was always wider than the measured one, by 1.4 eV on average.", "Coordinates of k are in the reciprocal axes of the conventional cell.", "The remaining notes are on the crystal's structure and ground state.", "r²SCAN can choose the wrong magnetic order, or give one to a crystal that really has none."], "caution": "Some of these results are doubtful; see the notes after them.", "values": {"refractive_index_at_long_wavelengths": 1.75, "electronic_permittivity": 3.05, "refractive_index_at_589_nm": 1.78, "refractive_index_at_589_nm_by_polarisation": {"at 12° from c": 1.73, "along b": 1.77, "at 15° from a": 1.82}, "birefringence_at_long_wavelengths": 0.079, "birefringence_at_589_nm": 0.092, "abbe_number": 33, "onset_of_direct_absorption_at_1_per_μm_eV": 3.92, "onset_above_band_gap_eV": 0.14, "onset_of_direct_absorption_at_10_per_μm_eV": 4.09, "direct_absorption_at_589_nm_per_μm": 0, "efficiency_of_an_ideal_solar_cell_0.5_μm_thick_by_direct_absorption_percent": 0.1}, "structure": {"cell": {"a": 16.884, "b": 5.082, "c": 9.185, "beta": 116.95}, "sites": [["Ca", "2a", 0, 0, 0], ["Ca", "4c", 0.2301, 0.4949, 0.7063], ["Cu", "2b", 0, 0.5007, 0.5], ["Cu", "4c", 0.1195, 0.0185, 0.7929], ["As", "4c", 0.0955, 0.0175, 0.4335], ["As", "4c", 0.1582, 0.5065, 0.0367], ["O", "4c", 0.0032, 0.0464, 0.2528], ["O", "4c", 0.0889, 0.2273, 0.5765], ["O", "4c", 0.0967, 0.6616, 0.1079], ["O", "4c", 0.0983, 0.717, 0.5155], ["O", "4c", 0.1441, 0.6157, 0.8521], ["O", "4c", 0.1454, 0.1733, 0.0325], ["O", "4c", 0.1864, 0.1004, 0.4209], ["O", "4c", 0.2356, 0.0683, 0.8153]], "relaxed_in": "r²SCAN", "starting_structure": "a calculated one from the Open Quantum Materials Database"}, "ground_state": {"method": "r²SCAN", "program": "dft", "energy_above_hull_meV_per_atom": 29, "magnetic_order": "ferrimagnetic", "kind_of_order_is_decided_in_this_method": false}, "notes_on_the_results": {"notes": ["Every transition is moved up by 2.41 eV, which makes the least direct gap 3.92 eV, as in HSE06. The band gap in HSE06 is 3.79 eV, and without a phonon or the flip of a spin nothing is absorbed between the two.", "The transition across r²SCAN's least direct gap, at a point near k = (0.86, 0.47, −0.37), is weak: its Kane energy 2|p|²/m is 0.04 eV, as a mean over polarisations. That is summed over the 2 transitions within about 0.03 eV of the lowest. No transition at that point up to 3.0 eV higher has a mean Kane energy of 1 eV.", "Some polarisation reaches 1 per μm at 3.92 eV, and at 4.01 eV all of them do, a spread of 0.09 eV. The first polarisation lies along b and the last at 10° from a, 90° apart.", "Up to 11 eV, the mean ε₂, smoothed by 0.1 eV, has peaks of 0.67 at 4.1 eV, 1.1 at 4.8 eV and 1.1 at 5.5 eV.", "The shift exceeds the gap that it corrects, so the strength of the absorption near the edge is uncertain. Where that absorption is strong, the index is uncertain too, even at long wavelengths. In a magnet one shift for all transitions is crude, and those within an ion's own shell, which colour many such crystals, are missing.", "The remaining notes are on the crystal's structure and ground state.", "Another structure of this formula, a measured one (COD 2002708) in space group P2_1/c, lies 22 meV per atom below the crystal.", "The magnetic order is undecided, since the lowest states are too close to rank with confidence.", "The gap depends on the order: in r²SCAN and on the same k-points, another state, with opposed spins and no net moment, has a gap that is 0.12 eV wider.", "Without a U, the gap in r²SCAN of a compound with moments on an open d shell can be several times too narrow."]}, "run_times": {"this_property": ["HSE06 single point with band energies (26 atoms, 30 k-points, bands at 6 k-points, spin-polarised): 2.4 min on 16 vCPUs (AMD EPYC).", "r²SCAN single point with independent-particle optics (26 atoms, 120 k-points, 60-point k-mesh for the optics, 214 bands, k·p interpolation between the k-points, spin-polarised): 82 s on 16 vCPUs (AMD EPYC).", "r²SCAN single point with independent-particle optics (26 atoms, 120 k-points, 1 k-point for the optics, 52 empty bands, spin-polarised): 2.0 min on 16 vCPUs (AMD EPYC).", "Together these used 92 vCPU-minutes."]}}